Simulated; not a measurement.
{"formula": "ZrMnP", "space_group": "P-62m", "property": "altermagnetism and spin splitting", "method": {"name": "r²SCAN", "program": "dft", "known_error": "Its classing of a given order agreed with a second analysis for all 137 antiferromagnets in our tests, so it is as sure as the calculated order and structure."}, "notes": ["The remaining notes are on the crystal's structure and ground state.", "A non-collinear magnetic order, of which none was calculated, may be lower.", "r²SCAN can give a metal moments that are too large, or that the real one lacks, and can choose the wrong order.", "r²SCAN's large moments on Mn made several metals' volumes over 5% too large in our tests."], "caution": "The crystal's structure or ground state is in some doubt; see the notes after the results.", "structure": {"cell": {"a": 6.604, "c": 3.644}, "sites": [["Zr", "3f", 0.4075, 0, 0], ["Mn", "3g", 0.7557, 0, 0.5], ["P", "1a", 0, 0, 0], ["P", "2d", "1/3", "2/3", 0.5]], "relaxed_in": "r²SCAN", "starting_structure": "a calculated one from the Open Quantum Materials Database"}, "values": {"is_altermagnet": false, "largest_spin_moment_within_a_sphere_μB": 3.13}, "ground_state": {"method": "r²SCAN", "program": "dft", "energy_above_hull_meV_per_atom": 30, "magnetic_order": "antiferromagnetic"}, "notes_on_the_results": {"notes": ["In the calculated order, spins are parallel out to 3.64 Å, and opposed in 2/3 of the Mn–Mn pairs at 4.41 Å and in none at 4.59 Å. The real crystal's pattern can be another.", "It isn't an altermagnet, since a translation takes one spin's atoms to the other's, which makes the two spins' bands the same at every k-point. None of the orders that were searched is one.", "The remaining notes are on the crystal's structure and ground state.", "The crystal lies 30 meV per atom above another structure of this formula, one from the Materials Project in space group Pnma.", "In its magnetic order, a distortion strains the crystal by up to 0.2% and shifts atoms by up to 0.01 Å, which is averaged out in the structure that is given."]}}